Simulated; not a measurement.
{"series": "Guests making the same hops into vacancies of amorphous Ru₅₀Zr₅₀, in which only the guest changes", "guest": "Zn", "host": "amorphous Ru₅₀Zr₅₀", "what": "One Zn atom on a site of Ru or Zr, hopping into a vacancy of that site's element beside it. A real glass needn't diffuse by vacancies, which can close up, above all when it's warm.", "method": "Plane-wave PAW DFT in our DFT code, in neutral cells at the host's own lattice, with a Gaussian smearing of 0.1 eV and no vibrational terms. r²SCAN relaxed the atoms to about 0.025 eV/Å, and ran climbing-image elastic bands to 0.06, at the one k-point (¼, ¼, ¼) and without the program's default test that a top has only one unstable direction. Its energies are single points with a search for lower electronic states, on a shifted 2×2×2 mesh, with a smooth cutoff centred on 510 eV, and are extrapolated to no smearing. PBEsol and RPBE have the same structures, scaled to the host's volume in that functional, with no relaxation or search of their own, so a very low barrier can come out negative. They start from r²SCAN's state, or for a foreign guest from V to Ni afresh, with a moment on it.", "search": "The learned potential PET-MAD-S 1.6 tried 24 random vacancies, each with up to three of its nearest like atoms. 14 stayed open at both ends of a hop with a barrier, and each took its easiest such hop. r²SCAN ran 12 of them for the host's own atom, and these are among those that it confirmed. So they aren't a fair sample of all its sites, and probably favour that atom over a guest. A guest starts from that atom's band. The potential also relaxed three bowed paths for it, and r²SCAN ran the lowest that went another way, if that was about as low. Other neighbours' hops, and the vacancy's way back round the guest, weren't tried.", "definitions": "The substitution energy is that of exchanging a host atom for the guest, with both elements as reservoirs. It and the binding count from any lower state to which the host relaxed once its atom was put back (host_settled_by_eV). A vacancy's formation energy is against its own element too. The binding is positive where the guest makes the vacancy cheaper to form. The barrier is the path's top over its start. The activation over the host's own atom is the guest's barrier, less that atom's on the same hop and less the binding. An element's reference is its crystal, relaxed in each functional: hexagonal close-packed Zn; hexagonal close-packed Ru; hexagonal close-packed Zr. A rate is (kT/h) exp(−barrier/kT), with that prefactor assumed, for a guest that is already at the start. It ignores the hop back, and so is no rate of diffusion. Neighbours lie within 0.45 Å of the sum of the two covalent radii. Charges and volumes are Bader's, and are null where the program warned of unstable basins at or beside the guest, and for Be, whose charges proved erratic. Moments are Hirshfeld's, and in a host that is otherwise no magnet a small one on the cell alone may be an artefact. atoms_near lists those within 3.6 Å of the guest, by their x, y and z from it in Å. band is at the one k-point, and gives each image's distance of the guest from its start in Å, and its energy in eV. Of the other bands, an unfinished one was usually stopped as too high, so its top is no saddle, and one to no well ends under 0.05 eV below its top. band's_warnings are the program's own codes. estimated_change_at_a_relaxed_volume_eV comes from the pressures and the bulk modulus, and isn't included in any value.", "lab_check": "This missed its check. In 14 cases in glasses of metals alone, changes between guests in the main method's mean activation over the host's own atom were set against those in measured activation energies of diffusion (Hahn et al., 1987; Dörner and Mehrer, 1991; Sharma et al., 1994; Faupel et al., 2003). They were off by a mean of 0.28 eV, or 99% of their measured size, and 3 of the 6 over 0.3 eV had the right sign. No barrier, binding, substitution energy or vacancy's energy was checked by itself.", "known_errors": "Sites differ, and one guest's barriers in one host scatter by a median 60% of their mean. A missed path leaves a barrier too high. Twice as many bowed paths from another seed moved 48 barriers by a mean of 0.000 eV (0.0% of their mean size). Going from the one k-point to the mesh moved 1309 barriers of voids and vacancies by a mean of 0.05 eV (5% of their mean size), and a 3×3×3 mesh then moved 16 voids' barriers by a mean of 0.02 eV (1% of their mean size). VASP's r²SCAN, on the same structures, differed from 23 barriers by a mean of 0.005 eV (0.5% of their mean size). The test of a top's order left 13 voids' barriers unchanged, 12 of them in metallic glasses. Three more, in trial cells of nitrides, gave no comparison, as the repeat found a lower start. No larger cell was tried.", "the_host": {"cells": "3 periodic cells with no surface, chosen from four or five for a low energy and no strong Bragg peak, though so small a cell can be partly ordered or demixed. Learned potentials quenched them from the melt (NEP89, under 1 GPa, at about 7 and 30 K/ps; PET-MAD-S 1.6 at about 50 K/ps). The learned PET-MAD-S 1.6 annealed each briefly and kept whichever of 570 or more local disturbances, swaps of unlike atoms among them, lowered it, and r²SCAN relaxed it to about zero stress. Such a glass can still settle further, and a deposited film can be more porous, less pure or crystalline.", "atoms_in_a_cell": {"Ru": 50, "Zr": 50}, "in_r²SCAN_without_spin": {"density_g_cm3": 8.82, "one_cell's_rough_bulk_modulus_GPa": 170, "states_at_the_Fermi_level_per_eV_and_atom": 0.71}}, "over_the_hops": {"on_Ru_sites": {"substitution_energy_eV": {"count": 3, "mean": {"r²SCAN": -0.01, "PBEsol": -0.05, "RPBE": 0.05}, "r²SCAN's_range": [-0.44, 0.35], "r²SCAN's_standard_error": 0.23, "methods'_agreement_beyond_0.05_eV": {"on_each_member's_sign": {"agree": 2, "disagree": 0, "too_close_to_tell": 1}, "on_each_pair's_order": {"agree": 3, "disagree": 0}}}, "binding_to_the_vacancy_eV": {"count": 3, "mean": {"r²SCAN": -0.15, "PBEsol": -0.13, "RPBE": -0.12}, "r²SCAN's_range": [-0.15, -0.15], "r²SCAN's_standard_error": 0.0, "methods'_agreement_beyond_0.05_eV": {"on_each_member's_sign": {"agree": 3, "disagree": 0}, "on_each_pair's_order": {"agree": 0, "disagree": 0, "too_close_to_tell": 3}}}, "barrier_eV": {"count": 3, "mean": {"r²SCAN": 1.04, "PBEsol": 1.0, "RPBE": 0.9}, "r²SCAN's_range": [0.64, 1.56], "r²SCAN's_standard_error": 0.27, "methods'_agreement_beyond_0.05_eV": {"on_each_member's_sign": {"agree": 3, "disagree": 0}, "on_each_pair's_order": {"agree": 3, "disagree": 0}}}, "activation_over_the_host's_own_atom_eV": {"count": 3, "mean": {"r²SCAN": 0.19, "PBEsol": 0.11, "RPBE": 0.07}, "r²SCAN's_range": [0.05, 0.26], "r²SCAN's_standard_error": 0.07, "methods'_agreement_beyond_0.05_eV": {"on_each_member's_sign": {"agree": 2, "disagree": 0, "too_close_to_tell": 1}, "on_each_pair's_order": {"agree": 2, "disagree": 0, "too_close_to_tell": 1}}}}, "on_Zr_sites": {"substitution_energy_eV": {"count": 1, "mean": {"r²SCAN": 1.19, "PBEsol": 1.18, "RPBE": 1.13}, "methods'_agreement_beyond_0.05_eV": {"on_each_member's_sign": {"agree": 1, "disagree": 0}}}, "binding_to_the_vacancy_eV": {"count": 1, "mean": {"r²SCAN": -0.06, "PBEsol": -0.03, "RPBE": -0.02}, "methods'_agreement_beyond_0.05_eV": {"on_each_member's_sign": {"agree": 0, "disagree": 0, "too_close_to_tell": 1}}}, "barrier_eV": {"count": 1, "mean": {"r²SCAN": 0.26, "PBEsol": 0.29, "RPBE": 0.24}, "methods'_agreement_beyond_0.05_eV": {"on_each_member's_sign": {"agree": 1, "disagree": 0}}}, "activation_over_the_host's_own_atom_eV": {"count": 1, "mean": {"r²SCAN": -0.03, "PBEsol": 0.01, "RPBE": -0.07}, "methods'_agreement_beyond_0.05_eV": {"on_each_member's_sign": {"agree": 0, "disagree": 0, "too_close_to_tell": 1}}}}}, "hops": [{"hop": 1, "cell": 1, "between_sites_of": "Ru", "barrier_eV": {"r²SCAN": 0.64, "PBEsol": 0.62, "RPBE": 0.57}, "end_over_start_eV": {"r²SCAN": 0.31, "PBEsol": 0.31, "RPBE": 0.31}, "substitution_energy_eV": {"r²SCAN": -0.44, "PBEsol": -0.46, "RPBE": -0.35}, "binding_to_the_vacancy_eV": {"r²SCAN": -0.15, "PBEsol": -0.11, "RPBE": -0.1}, "activation_over_the_host's_own_atom_eV": {"r²SCAN": 0.26, "PBEsol": 0.17, "RPBE": 0.16}, "barrier_of_the_host's_own_atom_eV": {"r²SCAN": 0.53, "PBEsol": 0.56, "RPBE": 0.5}, "vacancy's_formation_energy_with_no_guest_eV": {"r²SCAN": 1.42, "PBEsol": 1.46, "RPBE": 1.37}, "log10_of_the_hop's_rate_per_s": {"100 °C": {"r²SCAN": 4.3, "PBEsol": 4.5, "RPBE": 5.2, "spread": 0.9}, "400 °C": {"r²SCAN": 8.4, "PBEsol": 8.5, "RPBE": 8.9, "spread": 0.5}}, "in_r²SCAN": {"with_no_vacancy": {"distance_from_the_site_Å": 0.3, "neighbours": {"Ru": {"count": 4, "shortest_Å": 2.63, "mean_Å": 2.7}, "Zr": {"count": 6, "shortest_Å": 2.86, "mean_Å": 2.98}}, "charge_e": -0.34, "volume_Å³": 16.5, "moment_μB": 0.0}, "at_the_start": {"neighbours": {"Ru": {"count": 3, "shortest_Å": 2.64, "mean_Å": 2.68}, "Zr": {"count": 6, "shortest_Å": 2.83, "mean_Å": 2.97}}, "charge_e": -0.56, "volume_Å³": 19.0, "moment_μB": 0.0, "atoms_near": "Ru 1.76 -1.27 1.49; Ru -2.61 -0.65 -0.03; Ru -1.91 1.81 -0.63; Zr -0.98 -2.05 1.69; Zr 0.78 2.63 -0.93; Zr 1.25 1.59 2.16; Zr -1.28 -0.03 -2.68; Zr -0.68 -2.64 -1.35; Zr 2.39 -1.66 -1.11; Zr -2.46 0.61 2.38; Ru -0.14 -0.28 3.53"}, "at_the_top": {"neighbours": {"Ru": {"count": 1, "shortest_Å": 2.55, "mean_Å": 2.55}, "Zr": {"count": 6, "shortest_Å": 2.74, "mean_Å": 2.99}}, "charge_e": -0.7, "volume_Å³": 20.9, "moment_μB": 0.0, "atoms_near": "Ru 0.47 -1.60 1.93; Zr 1.28 -2.32 -0.72; Zr -0.89 2.57 -0.40; Zr -0.34 1.25 2.62; Zr 0.26 0.13 -2.92; Zr -2.66 -0.27 -1.90; Zr 2.62 0.18 2.06; Ru 1.33 2.60 -1.64; Zr 3.17 0.29 -1.31; Ru 1.00 3.11 1.29; Zr -1.92 -2.92 -0.78"}, "moving_most_across_the_top": "the guest", "at_the_end": {"neighbours": {"Ru": {"count": 4, "shortest_Å": 2.64, "mean_Å": 2.83}, "Zr": {"count": 7, "shortest_Å": 2.89, "mean_Å": 2.97}}, "volume_Å³": 18.9, "moment_μB": 0.0}, "jump_Å": 2.59, "neighbours_left_behind": 4, "other_atoms_that_moved_over_1_Å": ["Zr 1.2"], "band": [[0.0, 0.0], [0.1, 0.07], [0.5, 0.2], [1.0, 0.53], [1.5], [2.1, 0.54], [2.4, 0.48], [2.5, 0.43], [2.5, 0.39], [2.6, 0.37]], "moved_with_spin": false, "rise_in_the_cell's_pressure_from_start_to_top_GPa": 0.01, "estimated_change_at_a_relaxed_volume_eV": {"barrier": 0.0}}, "notes_on_the_results": {"doubts": ["At the end, a host atom lies over 1 Å from its place in the hop of the host's own atom."]}}, {"hop": 2, "cell": 1, "between_sites_of": "Ru", "barrier_eV": {"r²SCAN": 0.92, "PBEsol": 0.89, "RPBE": 0.79}, "end_over_start_eV": {"r²SCAN": 0.48, "PBEsol": 0.44, "RPBE": 0.43}, "substitution_energy_eV": {"r²SCAN": 0.06, "PBEsol": 0.02, "RPBE": 0.12}, "binding_to_the_vacancy_eV": {"r²SCAN": -0.15, "PBEsol": -0.14, "RPBE": -0.12}, "activation_over_the_host's_own_atom_eV": {"r²SCAN": 0.05, "PBEsol": 0.01, "RPBE": -0.04}, "barrier_of_the_host's_own_atom_eV": {"r²SCAN": 1.02, "PBEsol": 1.01}, "vacancy's_formation_energy_with_no_guest_eV": {"r²SCAN": 0.53, "PBEsol": 0.53, "RPBE": 0.5}, "log10_of_the_hop's_rate_per_s": {"100 °C": {"r²SCAN": 0.5, "PBEsol": 0.9, "RPBE": 2.2, "spread": 1.7}, "400 °C": {"r²SCAN": 6.3, "PBEsol": 6.5, "RPBE": 7.2, "spread": 0.9}}, "in_r²SCAN": {"with_no_vacancy": {"distance_from_the_site_Å": 0.2, "neighbours": {"Ru": {"count": 3, "shortest_Å": 2.61, "mean_Å": 2.72}, "Zr": {"count": 7, "shortest_Å": 2.71, "mean_Å": 2.87}}, "charge_e": -0.64, "volume_Å³": 17.1, "moment_μB": 0.0}, "at_the_start": {"neighbours": {"Ru": {"count": 2, "shortest_Å": 2.77, "mean_Å": 2.8}, "Zr": {"count": 7, "shortest_Å": 2.76, "mean_Å": 2.88}}, "charge_e": -0.94, "volume_Å³": 21.1, "moment_μB": 0.0, "atoms_near": "Zr 2.09 1.78 -0.18; Ru 0.66 1.85 1.95; Zr -0.46 -2.72 0.52; Ru 2.14 -1.82 -0.32; Zr -1.48 0.14 2.46; Zr 1.18 -0.82 -2.52; Zr -1.55 2.46 -0.20; Zr -2.54 -0.59 -1.37; Zr 1.93 -0.86 2.09"}, "at_the_top": {"neighbours": {"Zr": {"count": 6, "shortest_Å": 2.7, "mean_Å": 2.93}}, "charge_e": -0.91, "volume_Å³": 23.0, "moment_μB": 0.0, "atoms_near": "Zr -1.58 1.95 0.99; Zr 2.42 0.86 0.95; Zr 1.53 -1.78 -1.50; Zr -2.47 -1.33 -0.34; Zr -1.08 0.36 -2.94; Ru 0.90 1.15 2.97; Zr 2.04 1.49 -2.19; Ru 1.04 3.25 0.62; Zr -1.17 -0.55 3.26; Zr -0.10 -3.25 1.32; Ru -3.18 1.15 -1.01"}, "moving_most_across_the_top": "the guest", "at_the_end": {"neighbours": {"Ru": {"count": 1, "shortest_Å": 2.87, "mean_Å": 2.87}, "Zr": {"count": 7, "shortest_Å": 2.68, "mean_Å": 2.86}}, "charge_e": -0.99, "volume_Å³": 21.5, "moment_μB": 0.0}, "jump_Å": 2.43, "neighbours_left_behind": 5, "other_atoms_that_moved_over_1_Å": [], "band": [[0.0, 0.0], [0.2, 0.1], [0.8, 0.57], [1.4, 0.83], [1.9, 0.63], [2.2, 0.48], [2.4, 0.41]], "moved_with_spin": false, "rise_in_the_cell's_pressure_from_start_to_top_GPa": 0.13, "estimated_change_at_a_relaxed_volume_eV": {"barrier": 0.0}}}, {"hop": 3, "cell": 2, "between_sites_of": "Zr", "barrier_eV": {"r²SCAN": 0.26, "PBEsol": 0.29, "RPBE": 0.24}, "end_over_start_eV": {"r²SCAN": -0.02, "PBEsol": 0.02, "RPBE": 0.02}, "substitution_energy_eV": {"r²SCAN": 1.19, "PBEsol": 1.18, "RPBE": 1.13}, "binding_to_the_vacancy_eV": {"r²SCAN": -0.06, "PBEsol": -0.03, "RPBE": -0.02}, "activation_over_the_host's_own_atom_eV": {"r²SCAN": -0.03, "PBEsol": 0.01, "RPBE": -0.07}, "barrier_of_the_host's_own_atom_eV": {"r²SCAN": 0.35, "PBEsol": 0.32, "RPBE": 0.33}, "vacancy's_formation_energy_with_no_guest_eV": {"r²SCAN": 3.12, "PBEsol": 3.28, "RPBE": 2.94}, "log10_of_the_hop's_rate_per_s": {"100 °C": {"r²SCAN": 9.4, "PBEsol": 9.0, "RPBE": 9.7, "spread": 0.7}, "400 °C": {"r²SCAN": 11.2, "PBEsol": 11.0, "RPBE": 11.4, "spread": 0.4}}, "in_r²SCAN": {"with_no_vacancy": {"distance_from_the_site_Å": 0.3, "neighbours": {"Ru": {"count": 6, "shortest_Å": 2.66, "mean_Å": 2.81}, "Zr": {"count": 5, "shortest_Å": 2.88, "mean_Å": 3.07}}, "charge_e": -0.02, "volume_Å³": 14.9, "moment_μB": 0.0}, "at_the_start": {"neighbours": {"Ru": {"count": 6, "shortest_Å": 2.67, "mean_Å": 2.8}, "Zr": {"count": 5, "shortest_Å": 3.01, "mean_Å": 3.14}}, "charge_e": 0.03, "volume_Å³": 15.5, "moment_μB": 0.0, "atoms_near": "Ru -2.64 -0.32 -0.22; Ru 0.58 -1.92 -1.78; Ru -1.56 2.26 0.31; Ru 1.82 -0.07 2.15; Ru 2.68 0.92 -0.14; Zr 0.60 2.35 1.77; Ru 1.54 0.91 -2.44; Zr -1.81 0.95 -2.35; Zr 2.26 -2.07 0.54; Ru 0.14 -2.19 2.34; Zr 0.43 2.91 -1.36; Zr -1.40 -2.92 0.22"}, "at_the_top": {"neighbours": {"Ru": {"count": 5, "shortest_Å": 2.54, "mean_Å": 2.71}, "Zr": {"count": 3, "shortest_Å": 2.9, "mean_Å": 3.12}}, "charge_e": 0.08, "volume_Å³": 16.1, "moment_μB": 0.0, "atoms_near": "Ru -2.21 -0.27 -1.23; Ru 0.77 -2.14 1.37; Ru -0.98 2.38 -0.69; Ru 2.46 0.07 1.18; Zr 1.24 2.52 0.75; Ru 0.51 0.11 2.93; Zr -0.79 -2.85 -0.75; Zr -1.46 1.83 2.49; Zr 2.83 -1.94 -0.41; Ru 1.21 -1.83 -2.75; Zr -1.21 1.02 -3.23"}, "moving_most_across_the_top": "the guest", "at_the_end": {"neighbours": {"Ru": {"count": 7, "shortest_Å": 2.54, "mean_Å": 2.77}, "Zr": {"count": 4, "shortest_Å": 2.88, "mean_Å": 3.15}}, "charge_e": 0.07, "volume_Å³": 14.9, "moment_μB": 0.0}, "jump_Å": 2.41, "neighbours_left_behind": 7, "other_atoms_that_moved_over_1_Å": [], "band": [[0.0, 0.0], [0.3, 0.05], [0.9, 0.22], [1.1, 0.25], [1.6, 0.19], [2.1, 0.07], [2.4, 0.02]], "moved_with_spin": false, "rise_in_the_cell's_pressure_from_start_to_top_GPa": 0.19, "estimated_change_at_a_relaxed_volume_eV": {"barrier": 0.02}}}, {"hop": 4, "cell": 3, "between_sites_of": "Ru", "barrier_eV": {"r²SCAN": 1.56, "PBEsol": 1.5, "RPBE": 1.34}, "end_over_start_eV": {"r²SCAN": 0.87, "PBEsol": 0.89, "RPBE": 0.77}, "substitution_energy_eV": {"r²SCAN": 0.35, "PBEsol": 0.29, "RPBE": 0.39}, "binding_to_the_vacancy_eV": {"r²SCAN": -0.15, "PBEsol": -0.14, "RPBE": -0.14}, "activation_over_the_host's_own_atom_eV": {"r²SCAN": 0.25, "PBEsol": 0.14, "RPBE": 0.09}, "barrier_of_the_host's_own_atom_eV": {"r²SCAN": 1.46, "PBEsol": 1.49, "RPBE": 1.38}, "vacancy's_formation_energy_with_no_guest_eV": {"PBEsol": 0.85, "RPBE": 0.92}, "log10_of_the_hop's_rate_per_s": {"100 °C": {"r²SCAN": -8.2, "PBEsol": -7.3, "RPBE": -5.2, "spread": 3.0}, "400 °C": {"r²SCAN": 1.5, "PBEsol": 1.9, "RPBE": 3.1, "spread": 1.6}}, "in_r²SCAN": {"with_no_vacancy": {"distance_from_the_site_Å": 0.2, "neighbours": {"Ru": {"count": 3, "shortest_Å": 2.71, "mean_Å": 2.74}, "Zr": {"count": 8, "shortest_Å": 2.74, "mean_Å": 2.92}}, "charge_e": -0.87, "volume_Å³": 17.9, "moment_μB": 0.0}, "at_the_start": {"neighbours": {"Ru": {"count": 2, "shortest_Å": 2.65, "mean_Å": 2.68}, "Zr": {"count": 8, "shortest_Å": 2.71, "mean_Å": 2.9}}, "charge_e": -1.26, "volume_Å³": 20.7, "moment_μB": 0.0, "atoms_near": "Ru 0.41 2.55 0.61; Ru -2.08 1.69 0.32; Zr -2.30 -1.00 1.01; Zr 2.16 0.75 1.48; Zr -1.84 0.05 -2.12; Zr 0.74 -2.08 1.76; Zr 0.71 2.02 -1.90; Zr 2.49 -0.79 -1.55; Zr -0.61 0.70 2.96; Zr -0.51 -2.75 -1.46"}, "at_the_top": {"neighbours": {"Zr": {"count": 6, "shortest_Å": 2.66, "mean_Å": 2.87}}, "charge_e": -1.12, "volume_Å³": 23.7, "moment_μB": 0.0, "atoms_near": "Zr -1.38 -2.27 0.12; Zr 2.69 0.00 -0.05; Zr 0.04 2.76 -0.39; Zr -2.71 0.83 -0.41; Zr 1.12 1.35 2.48; Zr -1.19 -0.82 -2.81; Ru 1.02 0.67 -3.13"}, "moving_most_across_the_top": "the guest", "at_the_end": {"neighbours": {"Ru": {"count": 1, "shortest_Å": 2.47, "mean_Å": 2.47}, "Zr": {"count": 7, "shortest_Å": 2.77, "mean_Å": 2.88}}, "charge_e": -1.25, "volume_Å³": 22.8, "moment_μB": 0.0}, "jump_Å": 2.99, "neighbours_left_behind": 6, "other_atoms_that_moved_over_1_Å": [], "band": [[0.0, 0.0], [0.0, 0.08], [0.1, 0.35], [0.5, 0.7], [1.0, 1.11], [1.8, 1.53], [2.5, 1.29], [2.8, 1.09], [2.9, 1.04], [3.0, 0.97], [3.0, 0.92]], "moved_with_spin": false, "rise_in_the_cell's_pressure_from_start_to_top_GPa": 0.28, "estimated_change_at_a_relaxed_volume_eV": {"barrier": 0.01}}}], "run_times": ["r²SCAN relaxations and elastic bands in our DFT code, for a hop into a vacancy, 5 runs (99 atoms): 26 to 54 s each on one H100.", "searches for lower electronic states, and single points in r²SCAN, PBEsol and RPBE, in our DFT code, 6 runs (99 to 100 atoms): 42 to 120 s each on one H200.", "a search for paths on the learned potential PET-MAD-S 1.6, 4 runs (99 atoms): 141 to 564 s each on 4 vCPUs (Intel Xeon).", "searches for lower electronic states, and single points in r²SCAN, PBEsol and RPBE, in our DFT code, 9 runs (99 to 100 atoms): 40 to 123 s each on one H100.", "r²SCAN relaxations in our DFT code, of a guest on the host's site, 4 runs (100 atoms): 243 to 314 s each on 8 vCPUs (AMD EPYC 9755).", "r²SCAN relaxations and elastic bands in our DFT code, for a hop into a vacancy, 3 runs (99 atoms): 30 to 33 s each on one H200.", "r²SCAN relaxation of an element's crystal in our DFT code, 3 runs (2 atoms): 9 to 12 s each on 8 vCPUs (AMD EPYC).", "PBEsol relaxation of an element's crystal in our DFT code, 3 runs (2 atoms): 6 to 9 s each on 8 vCPUs (AMD EPYC).", "RPBE relaxation of an element's crystal in our DFT code, 3 runs (2 atoms): 7 to 9 s each on 8 vCPUs (AMD EPYC)."]}